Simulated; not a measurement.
{"property": "core-level binding energies and their shifts (XPS)", "surface": "α-quartz SiO₂(0001) with 9.7 geminal silanols per nm²", "species": "What this step leaves on the surface.", "step": "First ligand exchange, on α-quartz SiO₂(0001) with 9.7 geminal silanols per nm²: Si₂Cl₆ binds at O–H and loses Cl as HCl", "equation": "O–H* + Si₂Cl₆ → O–Si(SiCl₃)Cl₂* + HCl", "notation": "A star marks what is bound to the surface. SiCl₃ is trichlorosilyl.", "molecules": ["Si₂Cl₆, hexachlorodisilane (HCDS)", "HCl, hydrogen chloride"], "structure_from": "r²SCAN+rVV10 in our DFT code relaxed it, after a search with a learned potential. In that functional the step's energy is -0.37 eV, where a negative one is downhill. That doesn't show that the step occurs, and the product may have lower forms.", "series": ["Core levels after a step on several surfaces: Si₂Cl₆ binds at X–H and loses Cl as HCl, changing the surface"], "slab": "The slab was cut from the bulk crystal, with five planes of Si. Its lowest layers are held at the bulk's places, and their cut bonds are capped with OH. Its top was annealed with the learned potential PET-MAD-S 1.6, and r²SCAN+rVV10 then chose among several forms. Here its cell has 37 Si, 84 O, 27 H and 5 Cl in all, on 1.44 nm², which makes 0.70 of the added species per nm².", "definition": "A binding energy is the energy that takes one electron out of that atom's core shell, with the other electrons relaxed and the nuclei held, as in the main line of an X-ray photoelectron spectrum (XPS). It counts from the clean face's vacuum level, with the substrate's own lines held where they are on the clean face, as spectra are aligned in practice. A measured spectrum counts from the sample's Fermi level, and so lies several eV lower, so it's the distances between the lines here, the substrate's included, that compare with one. A shift is this line less the other, so that a positive one is a higher binding energy. Its initial-state part is the change in the depth of the shell's Kohn–Sham level without a hole, and its final-state part is the rest, which is negative where the hole is better screened. Satellites, multiplets and vibrations are left out.", "method": "Plane-wave PAW DFT in VASP 6.6.1, in r²SCAN, HSE06 and PBEsol, all on that one structure, with a cutoff of 450 eV, real-space projectors, Gaussian smearing of 0.05 eV, the Γ point, and the Coulomb kernel cut off across the vacuum. The PAW files are Si_GW, O, H and Cl_GW. Each energy is the difference of two self-consistent total energies, with and without the hole (ΔSCF). The hole is spherical and has no spin, and the rest of the core is frozen. The runs have no spin. The electron leaves the slab. Our own classical correction turns the thin slab, with a hole in every cell, into a thick solid with one hole. It treats the hole as a charge in a layered dielectric (after Komsa and Pasquarello, Phys. Rev. Lett. 110, 095505, 2013), whose permittivity is the slab's own answer to a field in r²SCAN. With a hole the bands' fillings are held, with few or no empty bands, so VASP's warnings of too few bands and of their order are expected. The energy is minimised until a step gains under 3 meV, or for at most 16 steps (twice, if those still gain over 30), in PBEsol from the ground state's orbitals, and then in each other functional from the last one's. That aims at the state which grows out of the ground state, though where the hole pulls an empty level down, electrons can drift into it. Charges are Bader's, from critic2, and count the hole's own. They're only a rough guide to a shift, since a hole makes its atom's basin swell, and the border between two atoms of one element moves easily. So a species' gain of Bader electrons overstates what the hole draws from the slab, most of all where its atom is bonded to the surface. A bond here is a distance within about 0.4 Å of the sum of two covalent radii. For H that is 0.3 Å, so a line's fragment may be named without an H that bridges to the surface.", "scale": "The calculation gives only differences, so each functional is made to match one measured line of each element, which no shift depends on: Si 2p3/2 at 107.1 eV in SiH4 gas (our estimate from the 107.3 eV that Ozaki et al., 2016 give for Si 2p, which we take for the doublet's centre); Cl 2p3/2 at 207.39 eV in HCl gas (as given by Beach, 1985); O 1s at 539.9 eV in H2O gas (as given by Ozaki et al., 2016).", "known_errors": "Our lab check was on OH, water and small molecules on oxides, half of them on TiO₂. r²SCAN missed 14 measured shifts between two lines of one element in one sample by 0.30 eV on average, or 11% of their mean size (HSE06 by 0.31 eV and PBEsol by 0.29 eV), and by 1.1 at most, and had the right sign in 14 of the 14 of 0.2 eV or more. It missed 4 distances between lines of unlike elements by 0.34 eV on average, or 0.16% (HSE06 by 0.26 eV and PBEsol by 0.53 eV), and by 0.5 at most. That met our own marks. It had no case like this one, with such a species on this sort of substrate, so these values' errors may be larger. On the molecules by which we chose the PAW files, r²SCAN's shifts differed on average from those of all-electron PySCF, whose whole core relaxes, by 0.18 eV for Si (7%; 6 molecules; 0.11 eV in the final-state part alone), 0.09 eV for Cl (3%; 7 molecules; 0.03 eV in the final-state part alone) and 0.03 eV for O (2%; 8 molecules; 0.05 eV in the final-state part alone). In tests on a few insulators and semiconductors, a line moved by 0.03 eV on average and 0.16 at most with the holes twice as far apart, at the same coverage (21 holes, in PBEsol); by 0.03 eV on average and 0.10 at most with a thicker slab (9 holes, in PBEsol); by 0.01 eV on average and 0.08 at most with a finer k-mesh (15 holes, in PBEsol); by 0.03 eV on average and 0.13 at most with a cutoff of 600 eV and exact projectors (9 holes, in r²SCAN). Between our thin slabs of one compound, the distance of the substrate's own lines from each other varies by up to about 0.4 eV (0.7 in SrTiO₃). No shift of a surface species from a free molecule was checked against measurements, and such a one also has the error of the face's vacuum level. The lines are for this coverage, and include the field of the species in the other cells. In three PBEsol tests outside metals, a quarter of the coverage moved a line by 0.14 to 0.37 eV, or 14 to 27% of the species' change to the vacuum level. A line also depends on its structure: bonds 0.02 Å shorter moved one molecule's Hf 4f by 0.22 eV.", "substrate": {"about": "Its own lines are of a hole on one atom near the clean slab's middle, which is only 5 Å under its outermost atoms, moved by their initial-state shifts to the mean of that element's atoms there.", "binding_energy_eV": {"Si 2p3/2": {"r²SCAN": 108.69, "HSE06": 108.74, "PBEsol": 108.44}, "O 1s": {"r²SCAN": 538.0, "HSE06": 537.98, "PBEsol": 537.98}}, "electronic_permittivity_in_the_slab's_middle_in_r²SCAN": 2.4, "change_of_the_vacuum_level_from_the_clean_face's_in_r²SCAN_eV": -0.02}, "lines": [{"line": "Si 2p3/2", "atom": "Si1", "which_is": "Si in Cl5Si2, bonded to 2 Cl and Si, and to O of the surface", "atoms_like_it_with_itself": 1, "bond_lengths_ang": {"Cl": [2.03, 2.03], "Si": [2.34], "surface O": [1.63]}, "height_over_the_clean_face's_outermost_heavy_atom_ang": 1.7, "binding_energy_eV": {"r²SCAN": 108.57, "HSE06": 108.68, "PBEsol": 108.4}, "shifts": [{"from": "the substrate's own line", "eV": {"r²SCAN": -0.11, "HSE06": -0.05, "PBEsol": -0.04}, "initial-state_part_in_r²SCAN_eV": 0.52, "final-state_part_in_r²SCAN_eV": -0.63}, {"from": "free Si2Cl6's Si bonded to 3 Cl and Si", "eV": {"r²SCAN": -0.61, "HSE06": -0.61, "PBEsol": -0.65}, "initial-state_part_in_r²SCAN_eV": -0.09, "final-state_part_in_r²SCAN_eV": -0.52}], "in_r²SCAN": {"bader_charge_without_and_with_the_hole_e": [2.37, 1.69], "species'_gain_of_bader_electrons_with_the_hole": 0.21, "correction_for_the_hole's_images_already_included_eV": 2.64}}, {"line": "Cl 2p3/2", "atom": "Cl2", "which_is": "Cl in Cl5Si2, bonded to Si", "atoms_like_it_with_itself": 5, "bond_lengths_ang": {"Si": [2.03]}, "height_over_the_clean_face's_outermost_heavy_atom_ang": 5.0, "binding_energy_eV": {"r²SCAN": 205.96, "HSE06": 205.97, "PBEsol": 205.89}, "shifts": [{"from": "free Si2Cl6's Cl bonded to Si", "eV": {"r²SCAN": -0.5, "HSE06": -0.49, "PBEsol": -0.53}, "initial-state_part_in_r²SCAN_eV": 0.04, "final-state_part_in_r²SCAN_eV": -0.54}], "in_r²SCAN": {"bader_charge_without_and_with_the_hole_e": [-0.73, 0.03], "species'_gain_of_bader_electrons_with_the_hole": 0.08, "range_of_the_like_atoms'_initial-state_shifts_from_this_one_eV": [-0.02, 0.05], "correction_for_the_hole's_images_already_included_eV": 2.85}}, {"line": "Si 2p3/2", "atom": "Si3", "which_is": "Si in Cl5Si2, bonded to 3 Cl and Si", "atoms_like_it_with_itself": 1, "bond_lengths_ang": {"Cl": [2.03, 2.04, 2.05], "Si": [2.34]}, "height_over_the_clean_face's_outermost_heavy_atom_ang": 3.0, "binding_energy_eV": {"r²SCAN": 108.63, "HSE06": 108.75, "PBEsol": 108.46}, "shifts": [{"from": "the substrate's own line", "eV": {"r²SCAN": -0.06, "HSE06": 0.01, "PBEsol": 0.02}, "initial-state_part_in_r²SCAN_eV": 0.63, "final-state_part_in_r²SCAN_eV": -0.69}, {"from": "free Si2Cl6's Si bonded to 3 Cl and Si", "eV": {"r²SCAN": -0.56, "HSE06": -0.55, "PBEsol": -0.59}, "initial-state_part_in_r²SCAN_eV": 0.02, "final-state_part_in_r²SCAN_eV": -0.58}], "in_r²SCAN": {"bader_charge_without_and_with_the_hole_e": [2.1, 1.37], "species'_gain_of_bader_electrons_with_the_hole": 0.08, "correction_for_the_hole's_images_already_included_eV": 2.74}}, {"line": "O 1s", "atom": "O4", "which_is": "surface O bonded to Si, and to Si of the species", "atoms_like_it_with_itself": 1, "bond_lengths_ang": {"Si": [1.64], "species Si": [1.63]}, "hydrogen_bonds": ["accepted from O, 2.00 Å from the H"], "height_over_the_clean_face's_outermost_heavy_atom_ang": 0.2, "binding_energy_eV": {"r²SCAN": 538.27, "HSE06": 538.25, "PBEsol": 538.25}, "shifts": [{"from": "the substrate's own line", "eV": {"r²SCAN": 0.26, "HSE06": 0.26, "PBEsol": 0.27}, "initial-state_part_in_r²SCAN_eV": 0.54, "final-state_part_in_r²SCAN_eV": -0.28}], "in_r²SCAN": {"bader_charge_without_and_with_the_hole_e": [-1.62, -0.93], "correction_for_the_hole's_images_already_included_eV": 2.52}}], "agreement_of_the_functionals": {"shifts_whose_sign_they_agree_on": 4, "shifts_whose_sign_they_disagree_on": 0, "other_shifts_within_0.1_eV_of_zero_in_one_or_more": 2, "their_mean_span": "0.05 eV, or 14% of the shifts' mean size"}, "clean_face's_top_atoms'_binding_energies_in_r²SCAN_eV": ["O bonded to H and Si, 0.3 Å deep: 538.32", "Si bonded to 4 O, 1.0 Å deep: 108.69", "O bonded to 2 Si, 1.5 Å deep: 538.17", "O bonded to 2 Si, 2.3 Å deep: 538.12", "Si bonded to 4 O, 2.8 Å deep: 108.73"], "structure": {"about": "In Å, with z along the outward normal. The atoms with lines are numbered, and the rest of the species and the slab's nearest atoms follow.", "cell_ang": [[12.878, 0.0, 0.0], [-6.439, 11.153, 0.0], [0.0, 0.0, 25.0]], "atoms": ["Si1 0.00 0.00 0.00", "Cl2 1.48 0.47 3.25", "Si3 1.92 -0.05 1.33", "O4 0.42 0.30 -1.54", "Cl 2.78 -1.89 1.32", "Cl 3.24 1.30 0.54", "Cl -1.19 1.55 0.57", "Cl -0.95 -1.79 0.20", "Si 1.25 -0.51 -2.71", "H 0.50 2.28 -1.78", "O 0.23 -0.76 -3.94", "O 2.44 0.44 -3.23", "O 1.99 -1.78 -2.06", "O 0.97 3.09 -2.03", "H 2.98 3.46 -1.69", "H 5.17 0.64 -1.80", "H 1.58 -2.65 -1.86", "H -3.27 -1.00 -1.84", "H 3.93 -1.37 -1.65", "O 3.93 3.66 -1.71", "O -3.50 -2.79 -1.70", "O -2.84 -0.14 -2.02", "O 5.58 1.50 -2.01", "H 0.23 -4.50 -1.71", "O -1.29 -2.71 -3.19", "O -2.18 2.02 -3.20"]}, "run_times": ["the ground state of a slab in VASP, in PBEsol and then r²SCAN and then HSE06, with its answer to a field (153 atoms): 2,147 s on 16 vCPUs (AMD EPYC).", "a core hole of a slab in VASP, in PBEsol and then r²SCAN and then HSE06, 4 runs (153 atoms): 1,215 to 1,442 s each on 16 vCPUs (AMD EPYC, Intel Xeon)."]}